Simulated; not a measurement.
{"formula": "BaLaAgSe2S", "space_group": "Cmcm", "property": "point defect", "of": {"defect": "S vacancy"}, "method": {"name": "r²SCAN+rVV10 supercell at one k-point, searched from several starting structures in PBEsol, corrected for its size, and set against HSE06's band edges", "program": "VASP 6.6.1, with our DFT code for the band edges and the permittivity, and pydefect 0.10.1 for the correction", "known_error": "Seven anion vacancies' levels were 0.6 eV from measured ones on average; formation energies were 0.5 eV off for Schottky and Frenkel pairs, nearly all in halides, and a like calculation of neutral oxygen vacancies was 0.8 eV off."}, "notes": ["Charges from +2 to 0 were calculated, in a supercell of 48 atoms whose images lie 9.6 Å apart. There, at one mean-value k-point, away from Γ, VASP relaxed six defect structures with PBEsol, and then, with r²SCAN+rVV10, the best at each charge that the defect held. A relaxation stops, often at its first step in the second functional, once it is predicted to gain under 4 meV more in the first or 8 meV in the second, and that gain is counted. One that runs out of steps may have up to 50 meV left. The size correction (after Kumagai and Oba) uses a static permittivity of 12.4 to 15.5 by axis.", "The remaining notes are on the crystal's structure and ground state.", "r²SCAN+rVV10 puts Cu's and Ag's filled d levels too high, so such a compound's gap is typically 0.6 to 1.1 eV too narrow, and can close."], "caution": "Some of these results are doubtful; see the notes after them.", "structure": {"cell": {"a": 4.343, "b": 14.02, "c": 10.804}, "sites": [["Ag", "4c", 0, 0.4732, 0.25], ["Ba", "4c", 0, 0.7399, 0.25], ["La", "4a", 0, 0, 0], ["Se", "8f", 0, 0.3567, 0.0588], ["S", "4c", 0, 0.0755, 0.25]], "relaxed_in": "r²SCAN+rVV10", "starting_structure": "a calculated one from the Open Quantum Materials Database"}, "values": {"host_band_gap_eV": 2.31, "stable_charges": [2, 0], "further_charges_may_be_stable": true, "transition_levels": [{"charges": "+2/0", "above_valence_band_eV": 0.95, "below_conduction_band_eV": 1.36}], "formation_energy_with_fermi_level_at_valence_band_top_eV": {"+2": 0.65, "+1": 1.6, "0": 2.54}, "formation_energy_with_fermi_level_in_mid_gap_eV": 2.54, "growth_for_these_energies": {"favours_the_defect": "most", "chemical_potentials_from_elements_at_0_K_eV": {"S": -1.13}, "in_equilibrium_with": ["elemental Ag", "solid BaLaAgSe₃ (structure by analogy)", "solid BaSe from the Materials Project", "solid La₂S₃ from the Materials Project"]}, "opposite_growth": {"chemical_potentials_from_elements_at_0_K_eV": {"S": -0.23}, "in_equilibrium_with": ["solid BaLaAgS₃ from OQMD", "solid BaSe₃ from the Materials Project", "solid LaS₂ from the Materials Project", "solid Ba₂Ag₈Se₇ (structure by analogy)"], "adds_to_formation_energy_eV": 0.9}, "capture_of_a_carrier": {"charge_before": 2, "captures": "electron", "zero_phonon_line_eV": 1.36, "relaxation_energy_eV": 0.43, "mean_phonon_energy_meV": 15, "huang_rhys_factor": 29.2, "classical_barrier_to_nonradiative_capture_eV": 0.51, "emission_peak_if_radiative_eV": 0.93, "emission_width_at_300_K_eV": 0.35}}, "ground_state": {"method": "r²SCAN+rVV10", "program": "our DFT code", "energy_above_hull_meV_per_atom": 0, "magnetic_order": "none"}, "notes_on_the_results": {"notes": ["Aligned by the mean electrostatic potential, HSE06's valence-band top lies 0.33 eV below r²SCAN+rVV10's, and its conduction-band bottom 0.12 eV above r²SCAN+rVV10's, whose gap is 1.86 eV with the supercell's settings. Unless it is said below, a deep level stays put while those edges move, so its depth changes by that edge's shift.", "The level (+2/0) takes more than one electron at once, but there the charge +1 lies 0.01 eV higher, so near that a negative U isn't shown.", "At a charge of +2, its 2 nearest Ag (at first 2.60 Å away) move about 0.35 Å outwards, its 2 nearest La (at first 2.90 Å away) move about 0.2 Å outwards, and its 2 nearest Ba (at first 3.17 Å away) move about 0.1 Å outwards. At a charge of 0, its 2 nearest Ag (at first 2.60 Å away) move about 0.7 Å inwards, its 2 nearest La (at first 2.90 Å away) move about 0.15 Å outwards, and its 2 nearest Ba (at first 3.17 Å away) move by under 0.05 Å on average.", "At a charge of +2 the defect can capture an electron from the conduction-band bottom, which frees 1.36 eV. The atoms then move, by 5.3 amu^½ Å in mass-weighted distance, and give 0.43 eV to phonons, so the emission peaks at 0.93 eV. Of that relaxation, 0.16 eV is the correction for the cell's size, mostly for the ions' polarisation beyond it. The motion and its forces are only those within the cell. By the forces that set off that motion, the phonons' mean energy is 15 meV, and so the Huang–Rhys factor is 29. That makes the band 0.19 eV wide at half its height in the cold, and 0.35 eV at 300 K. The two states' parabolas cross 0.51 eV up, which is the classical barrier to capture without light. Any error in HSE06's gap passes into these energies. This capture is at the level (+2/+1), 0.95 eV above the valence-band top and 1.36 eV below the conduction-band bottom. That isn't among the levels above, since the state at a charge of +1 misses being stable by 0.01 eV where it comes nearest. In that state, with one unpaired electron and 51% of the atoms' spin on two Ag and two La, its 2 nearest Ag (at first 2.60 Å away) move by under 0.05 Å on average, its 2 nearest La (at first 2.90 Å away) move about 0.05 Å outwards, and its 2 nearest Ba (at first 3.17 Å away) move about 0.05 Å outwards. Stiff modes rule the phonons' mean energy, so the Huang–Rhys factor is a lower bound. In our tests in GaN, this method's emission peaks were 0.15 to 0.9 eV too low.", "Much of the conduction-band bottom lies on La, whose 4f levels r²SCAN+rVV10 misplaces, so the defect's levels are less sure than usual. No run was made at a negative charge, since the search stops where PBEsol shows no level of the defect's own for more electrons, so such a state isn't ruled out."]}, "run_times": {"this_property": ["Our DFT code, r²SCAN single point, 2 runs (12 atoms): 12 s (48 k-points) and 18 s (144 k-points) on 4 vCPUs (AMD EPYC).", "Our DFT code, r²SCAN single point with band energies (12 atoms, 48 k-points, bands at 52 k-points): 10 s on 16 vCPUs (AMD EPYC).", "Our DFT code, r²SCAN single point with band energies, 2 runs (12 atoms, 48 k-points): 13 s (bands at 16 k-points) and 14 s (bands at 8 k-points) on 4 vCPUs (AMD EPYC).", "Our DFT code, HSE06 single point with band energies (12 atoms, 48 k-points, bands at 2 k-points): 4.6 min on 16 vCPUs (Intel Xeon).", "Our DFT code, r²SCAN single point with band energies (12 atoms, 81 k-points, bands at 4 k-points): 21 s on 4 vCPUs (Intel Xeon).", "Our DFT code, r²SCAN DFPT Γ-point phonons, permittivity and Born charges with their ground state (12 atoms, 48 k-points, further k-points of its own for the field's response): 55 s on 16 vCPUs (AMD EPYC).", "pydefect, finite-size charge corrections, 8 runs: 2 to 7 s each on 4 vCPUs, summing to 31 s.", "Its runs, timed or not, include those on the perfect crystal, and any on an element, but not those behind its hull of competing phases."]}}